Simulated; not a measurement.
{"formula": "NbZn2", "space_group": "P6_3/mmc", "property": "orbital make-up of the electronic states", "method": {"name": "r²SCAN, with Löwdin's projections of the states", "program": "our DFT code", "known_error": "In our tests on 61 crystals, our DFT code and VASP agreed within 0.05 eV on a centre and 1 point on a share nine times in ten, but another choice of orbitals often changes a share by 10 to 60% of itself, and typically moves a centre by 0.1 eV, or by 0.3 for an early metal's d and 0.7 for a metal's p."}, "notes": ["Our DFT code projects the states on free atoms' orbitals, made orthogonal by Löwdin's method, and our own script averages over energy, so counts and shares are approximate.", "A shell's centre is the mean energy of the middle 80% of its filled states, over all its element's atoms, and its marks are the means around their 10% and 90% points. Its count includes its share of the bonds, so a formally empty shell has one too.", "In our tests against measurement (in arXiv:1505.05245 and arXiv:2007.11150), r²SCAN put the d states of Zn and Cd 1.6 to 3.2 eV too high.", "Energies are from the Fermi level, and states are counted down to −17 eV. A shell may have gaps between its marks, so its centre is a mean and needn't be a level. Weight in a distant band can pull a mark far out, and the centre too.", "Densities of states are of both spins, and are converged to about 5%, except beside narrow peaks and in dips. Those at the Fermi level are averaged over about 0.1 eV, so beside a steep edge they take in its tail.", "The rest of the states lies in shells that aren't named, such as most elements' outer s, or in no orbital, as between the atoms. Most metals' empty p shells aren't projected on, so their neighbours' counts and shares take in part of that weight.", "The remaining notes are on the crystal's structure and ground state.", "A crystal with this formula and space group has been made, but this one began from another, predicted structure, and needn't have the same arrangement of atoms."], "structure": {"cell": {"a": 5.034, "c": 8.06}, "sites": [["Nb", "4f", "1/3", "2/3", 0.0689], ["Zn", "2a", 0, 0, 0], ["Zn", "6h", 0.8275, 0.655, 0.25]], "relaxed_in": "r²SCAN", "starting_structure": "a calculated one from the Alexandria database"}, "values": {"filled_shells": {"Nb 4d": {"electrons_per_atom": 4.8, "centre_eV": -1.35, "lower_mark_eV": -5.0, "upper_mark_eV": -0.3}, "Zn 3d": {"electrons_per_atom": 9.9, "centre_eV": -7.26, "lower_mark_eV": -7.9, "upper_mark_eV": -6.6}}, "states_at_the_fermi_level_per_eV_per_atom": 0.39, "mean_states_per_eV_per_atom_in_ranges_from_the_fermi_level": {"−1.5 to 0 eV": 0.9, "−0.3 to 0 eV": 0.83, "0 to 0.3 eV": 0.19, "0 to 1.5 eV": 0.29}, "shares_at_the_fermi_level_percent": {"Nb 4d": 69, "Zn 3d": 2, "the rest": 28}, "states_at_the_fermi_level_per_eV_per_atom_of_its_element": {"Nb 4d": 0.81, "Zn 3d": 0.012}}, "ground_state": {"method": "r²SCAN", "program": "our DFT code", "energy_above_hull_meV_per_atom": 0, "magnetic_order": "none"}, "notes_on_the_results": {"notes": ["Within 1.5 eV of the Fermi level the density of states, per eV and atom and averaged over about 0.1 eV, is highest (1.42) at −0.40 eV. It stays above half of that from −0.97 to −0.12 eV. Within 1.5 eV of the Fermi level it is lowest (0.15) at +0.15 eV."]}, "run_times": {"this_property": ["Our DFT code, r²SCAN single point with density of states (12 atoms, 320 k-points, 1,800-point k-mesh for the density of states): 13 s on 16 vCPUs (AMD EPYC)."]}}